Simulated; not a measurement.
{"material": "amorphous Ga₀.₈Ba₀.₂O₁.₄ on 4H-SiC", "family": "amorphous insulators on GaN and silicon carbide", "design": {"channel": "4H-SiC", "host": "Ga", "guest": "Ba", "share": 0.2, "nitrogen": 0}, "what": "one cell of amorphous Ga₀.₈Ba₀.₂O₁.₄", "formula": "Ba10Ga40O70", "method": "Quenched from the melt with the learned potential PET-MAD, which also gave the vibrations, and relaxed with its cell in r²SCAN (our DFT code). The gap with vibrations is from one snapshot, so its difference from the gap at rest is noisy. A gap is at Γ. It passes over one filled level for every 20 anions, and up to as many empty ones that are spread over fewer than ten atoms. The optical permittivity is from r²SCAN in VASP.", "check_against_measurements": {"summary": "Barriers for holes were compared with 18 photoemission values from three groups, mostly of simple oxides on GaN. A change of insulator within one group's values was 0.63 eV off, against 1.03 eV for predicting no change, but among the metal oxides alone it was hardly better than predicting no change. Barriers for electrons failed the same check (1.6 eV off, no better than no change), and oxynitrides, the interface's own dipole and the other properties are unchecked.", "properties": {"barrier for holes": {"bar": "missed, with an error in a change of 0.63 eV, where 0.5 was allowed and predicting no change gives 1.03", "least_change_taken_as_resolved": "0.65 eV"}}, "failed": {"barrier for electrons": "an error in a change of 1.63 eV, against a bar of 0.50 and 1.60 for predicting no change"}}, "known_limit": "Against 12 measured cases on GaN and SiC, ten of this method's conduction edges were within about 0.8 eV, as often high as low. MgO's was about 3 eV too low, and that of an oxide of Al and Ti 1.5 eV too high. So a change in the barrier for electrons between insulators was no better than predicting none.", "caveats": ["By our own rule, a cell is partly crystallised if its cations' strongest Bragg peak is over half a perfect crystal's. Glassy ones have 0.15 to 0.4 of it, and some lie between.", "The hybrid's gaps of these glasses can miss those of real films by about 2 eV either way. Silica's is 9.9 eV against a measured 8.9 (Afanas'ev and Stesmans, 2000), and MgO's barriers on GaN are 2.3 eV for holes and 0.1 for electrons, against a measured 1.2 and 2.8 (Supardan and colleagues, 2019)."], "quench_ps": 14.4, "partly_crystallised": false, "density_g_cm3": 4.868, "optical_permittivity_zz": 3.178, "gap_ev": {"r2scan": 2.662, "hse06": 3.745, "dielectric_dependent_pbe0": 5.092, "dielectric_dependent_pbe0_with_vibrations": 4.752}, "cations": {"Ba": {"anions_around": 6.9, "median_bond_angstrom": 2.842}, "Ga": {"anions_around": 4.15, "median_bond_angstrom": 1.868}}, "largest_force_left_ev_angstrom": 0.057, "structure_from_learned_potential": {"lattice_angstrom": [[12.193, 0.0, 0.0], [0.0, 12.193, 0.0], [0.0, 0.0, 12.193]], "sites_fractional": [["Ba", 0.6424, 0.7554, 0.6238], ["O", 0.6706, 0.9367, 0.0344], ["Ba", 0.7623, 0.8139, 0.2099], ["O", 0.352, 0.4687, 0.7878], ["O", 0.4427, 0.6678, 0.657], ["O", 0.9734, 0.6811, 0.687], ["O", 0.5903, 0.6605, 0.2308], ["Ga", 0.0735, 0.3352, 0.8957], ["O", 0.8307, 0.0352, 0.279], ["Ba", 0.4892, 0.0437, 0.1396], ["O", 0.396, 0.0462, 0.7384], ["Ga", 0.3715, 0.9554, 0.6063], ["O", 0.6886, 0.4762, 0.4008], ["O", 0.3876, 0.7691, 0.2947], ["Ga", 0.1939, 0.677, 0.4043], ["O", 0.653, 0.3782, 0.6975], ["O", 0.3683, 0.3049, 0.3367], ["O", 0.4519, 0.9613, 0.943], ["O", 0.292, 0.6541, 0.5134], ["O", 0.5882, 0.1721, 0.8505], ["O", 0.0204, 0.4646, 0.6261], ["O", 0.6247, 0.1641, 0.2488], ["O", 0.0482, 0.8945, 0.7794], ["O", 0.8233, 0.641, 0.4992], ["O", 0.4174, 0.535, 0.3719], ["Ba", 0.4595, 0.3402, 0.9292], ["Ga", 0.8408, 0.5081, 0.4302], ["O", 0.9911, 0.8537, 0.542], ["Ba", 0.2117, 0.0063, 0.8728], ["Ga", 0.9755, 0.1673, 0.0421], ["Ga", 0.669, 0.6337, 0.9396], ["Ga", 0.1985, 0.3895, 0.1003], ["Ga", 0.9199, 0.1494, 0.7998], ["O", 0.2202, 0.8475, 0.1516], ["Ga", 0.5119, 0.0442, 0.8292], ["O", 0.9618, 0.3111, 0.996], ["Ga", 0.308, 0.7287, 0.6482], ["Ga", 0.083, 0.4934, 0.2745], ["O", 0.5087, 0.4715, 0.5636], ["O", 0.3326, 0.0898, 0.5352], ["O", 0.0205, 0.1139, 0.9076], ["Ga", 0.9118, 0.7523, 0.9905], ["Ga", 0.5699, 0.544, 0.3243], ["O", 0.2143, 0.171, 0.7314], ["Ga", 0.4444, 0.6104, 0.5129], ["O", 0.346, 0.0226, 0.2891], ["O", 0.1422, 0.3543, 0.235], ["O", 0.6022, 0.8989, 0.3039], ["Ga", 0.0607, 0.8903, 0.4156], ["O", 0.0465, 0.1068, 0.1583], ["Ba", 0.8519, 0.1656, 0.4734], ["O", 0.0353, 0.0379, 0.3931], ["O", 0.6097, 0.9238, 0.7979], ["O", 0.2027, 0.3166, 0.968], ["Ba", 0.3852, 0.6558, 0.1191], ["Ga", 0.9571, 0.9344, 0.6654], ["Ga", 0.5314, 0.7732, 0.3311], ["Ga", 0.7117, 0.4828, 0.7947], ["Ga", 0.3203, 0.4256, 0.4071], ["Ga", 0.9521, 0.7015, 0.5387], ["O", 0.1977, 0.8367, 0.3914], ["O", 0.0506, 0.6695, 0.4383], ["Ga", 0.8988, 0.3636, 0.6704], ["Ga", 0.2396, 0.5496, 0.8328], ["Ga", 0.1023, 0.7708, 0.1993], ["O", 0.4917, 0.897, 0.5488], ["O", 0.285, 0.3944, 0.5593], ["O", 0.9798, 0.0871, 0.6623], ["O", 0.0759, 0.4923, 0.0975], ["O", 0.9972, 0.8593, 0.2727], ["O", 0.3402, 0.4447, 0.1232], ["O", 0.695, 0.6315, 0.7886], ["O", 0.0954, 0.4848, 0.8477], ["O", 0.0073, 0.6761, 0.8907], ["O", 0.9333, 0.4946, 0.3112], ["O", 0.2662, 0.8692, 0.6688], ["O", 0.1994, 0.6673, 0.7417], ["O", 0.5637, 0.6728, 0.4429], ["Ga", 0.095, 0.6083, 0.007], ["Ga", 0.0938, 0.1937, 0.6533], ["O", 0.7929, 0.6668, 0.0225], ["Ga", 0.4034, 0.4142, 0.6575], ["Ga", 0.9769, 0.0148, 0.2512], ["Ga", 0.296, 0.8861, 0.28], ["O", 0.6367, 0.2686, 0.4589], ["O", 0.4462, 0.2753, 0.6944], ["Ga", 0.7219, 0.9972, 0.7248], ["Ga", 0.13, 0.411, 0.5387], ["O", 0.4339, 0.2346, 0.1008], ["O", 0.0166, 0.2833, 0.758], ["O", 0.8234, 0.3899, 0.5377], ["O", 0.664, 0.1041, 0.6363], ["O", 0.5543, 0.7243, 0.9731], ["O", 0.5638, 0.4074, 0.2379], ["O", 0.8242, 0.1268, 0.0617], ["O", 0.864, 0.4648, 0.7811], ["O", 0.6596, 0.477, 0.9391], ["Ba", 0.2013, 0.1692, 0.336], ["Ga", 0.9879, 0.5481, 0.7569], ["O", 0.2375, 0.6193, 0.9652], ["O", 0.1634, 0.637, 0.2573], ["Ga", 0.653, 0.3058, 0.3113], ["O", 0.8991, 0.895, 0.022], ["Ga", 0.6596, 0.2258, 0.7273], ["O", 0.8111, 0.9058, 0.6514], ["Ga", 0.4254, 0.3422, 0.2004], ["Ga", 0.3473, 0.1713, 0.6603], ["Ga", 0.0782, 0.7523, 0.7718], ["Ba", 0.5304, 0.0668, 0.432], ["O", 0.1716, 0.4789, 0.4087], ["O", 0.7984, 0.2878, 0.2586], ["O", 0.0158, 0.7075, 0.0946], ["O", 0.811, 0.0454, 0.8393], ["O", 0.0794, 0.2663, 0.5242], ["Ba", 0.8453, 0.4464, 0.1122], ["Ga", 0.7669, 0.1482, 0.2022], ["O", 0.8181, 0.2401, 0.7258], ["Ga", 0.6476, 0.3981, 0.5366], ["Ga", 0.7977, 0.9973, 0.9827], ["Ga", 0.5731, 0.8669, 0.9419]]}, "structure_after_r2scan": {"lattice_angstrom": [[11.926, 0.052, 0.183], [0.052, 12.347, 0.101], [0.183, 0.101, 12.24]], "sites_fractional": [["Ba", 0.6429, 0.7576, 0.6222], ["O", 0.6688, 0.9322, 0.0342], ["Ba", 0.77, 0.8156, 0.2089], ["O", 0.3521, 0.4618, 0.7827], ["O", 0.4435, 0.6661, 0.6535], ["O", 0.9701, 0.6775, 0.6901], ["O", 0.5991, 0.6609, 0.2273], ["Ga", 0.0746, 0.3353, 0.8948], ["O", 0.8307, 0.0382, 0.2855], ["Ba", 0.4957, 0.0472, 0.1405], ["O", 0.3919, 0.0418, 0.7392], ["Ga", 0.3692, 0.9548, 0.6083], ["O", 0.692, 0.4774, 0.3971], ["O", 0.3915, 0.7689, 0.2867], ["Ga", 0.1943, 0.6742, 0.4019], ["O", 0.6466, 0.3817, 0.7025], ["O", 0.3749, 0.3061, 0.3377], ["O", 0.4442, 0.9628, 0.9502], ["O", 0.2915, 0.6538, 0.5116], ["O", 0.5786, 0.1711, 0.852], ["O", 0.0182, 0.4634, 0.6258], ["O", 0.6225, 0.1697, 0.2532], ["O", 0.0422, 0.8897, 0.7815], ["O", 0.8197, 0.6427, 0.5051], ["O", 0.4204, 0.5365, 0.369], ["Ba", 0.4567, 0.3417, 0.931], ["Ga", 0.842, 0.5149, 0.4322], ["O", 0.9957, 0.8514, 0.5468], ["Ba", 0.2032, 0.0003, 0.8744], ["Ga", 0.9734, 0.1671, 0.0414], ["Ga", 0.6668, 0.6361, 0.9399], ["Ga", 0.1998, 0.3884, 0.0992], ["Ga", 0.9154, 0.1509, 0.7984], ["O", 0.2206, 0.8497, 0.1502], ["Ga", 0.5054, 0.0433, 0.8335], ["O", 0.9615, 0.3106, 0.999], ["Ga", 0.3072, 0.7288, 0.6435], ["Ga", 0.0862, 0.4939, 0.2732], ["O", 0.5102, 0.4707, 0.5591], ["O", 0.3318, 0.0886, 0.5368], ["O", 0.0151, 0.1131, 0.9068], ["Ga", 0.9125, 0.753, 0.9894], ["Ga", 0.5753, 0.5451, 0.3204], ["O", 0.2159, 0.1771, 0.7344], ["Ga", 0.4465, 0.6085, 0.5111], ["O", 0.3475, 0.0194, 0.2896], ["O", 0.1451, 0.3553, 0.237], ["O", 0.6057, 0.8978, 0.3043], ["Ga", 0.0609, 0.8892, 0.416], ["O", 0.0473, 0.108, 0.1562], ["Ba", 0.8581, 0.1727, 0.4739], ["O", 0.0396, 0.0359, 0.393], ["O", 0.6052, 0.9241, 0.8005], ["O", 0.2054, 0.3185, 0.9676], ["Ba", 0.3872, 0.6514, 0.1179], ["Ga", 0.9584, 0.9366, 0.666], ["Ga", 0.5354, 0.7716, 0.3274], ["Ga", 0.704, 0.4847, 0.7972], ["Ga", 0.3249, 0.4258, 0.406], ["Ga", 0.9507, 0.7025, 0.5429], ["O", 0.199, 0.8321, 0.3884], ["O", 0.0464, 0.6704, 0.4358], ["Ga", 0.8936, 0.3641, 0.6736], ["Ga", 0.2411, 0.5478, 0.8298], ["Ga", 0.102, 0.7706, 0.1996], ["O", 0.4924, 0.8962, 0.55], ["O", 0.2867, 0.3909, 0.5576], ["O", 0.9841, 0.0869, 0.6644], ["O", 0.0763, 0.4932, 0.0989], ["O", 0.9966, 0.8616, 0.2746], ["O", 0.344, 0.4434, 0.1208], ["O", 0.6921, 0.6324, 0.7885], ["O", 0.0953, 0.482, 0.8448], ["O", 0.0094, 0.6749, 0.8938], ["O", 0.9338, 0.4969, 0.3115], ["O", 0.2607, 0.8664, 0.6666], ["O", 0.1992, 0.6645, 0.7398], ["O", 0.5666, 0.6739, 0.44], ["Ga", 0.0967, 0.6099, 0.0097], ["Ga", 0.0953, 0.1961, 0.6552], ["O", 0.7906, 0.669, 0.0212], ["Ga", 0.4058, 0.4076, 0.6539], ["Ga", 0.98, 0.0163, 0.2536], ["Ga", 0.2978, 0.8851, 0.2762], ["O", 0.6422, 0.2712, 0.4616], ["O", 0.4561, 0.2691, 0.6837], ["Ga", 0.7177, 0.001, 0.7256], ["Ga", 0.1297, 0.4095, 0.5376], ["O", 0.4357, 0.2353, 0.1037], ["O", 0.0137, 0.2829, 0.7607], ["O", 0.8207, 0.3978, 0.5414], ["O", 0.6554, 0.1053, 0.6375], ["O", 0.5476, 0.7261, 0.9721], ["O", 0.5709, 0.4094, 0.2352], ["O", 0.8202, 0.1219, 0.0635], ["O", 0.8598, 0.4625, 0.7848], ["O", 0.6514, 0.4817, 0.9431], ["Ba", 0.2077, 0.1698, 0.3374], ["Ga", 0.9869, 0.5437, 0.7554], ["O", 0.2419, 0.6155, 0.9615], ["O", 0.1662, 0.637, 0.2551], ["Ga", 0.6557, 0.308, 0.314], ["O", 0.902, 0.8942, 0.0189], ["Ga", 0.6441, 0.2281, 0.7231], ["O", 0.8096, 0.9115, 0.6508], ["Ga", 0.4313, 0.3433, 0.1994], ["Ga", 0.3508, 0.1682, 0.6601], ["Ga", 0.0753, 0.7496, 0.7707], ["Ba", 0.5364, 0.0632, 0.4328], ["O", 0.1733, 0.48, 0.408], ["O", 0.8047, 0.2851, 0.2587], ["O", 0.0153, 0.7092, 0.0969], ["O", 0.8059, 0.047, 0.8393], ["O", 0.0774, 0.2672, 0.5254], ["Ba", 0.8431, 0.4479, 0.1145], ["Ga", 0.7683, 0.149, 0.2058], ["O", 0.8121, 0.2386, 0.7194], ["Ga", 0.6524, 0.3998, 0.5369], ["Ga", 0.7981, 0.996, 0.9819], ["Ga", 0.5681, 0.8676, 0.9445]]}, "run_times": ["r²SCAN and HSE06 on the channel's crystal in our DFT code (8 atoms): 8 s on 16 vCPUs (Intel Xeon).", "melt, quench and vibrations of the glass with PET-MAD, 6 runs (120 atoms): 3,152 to 3,788 s each on 4 vCPUs (AMD EPYC).", "r²SCAN relaxation of the glass in our DFT code, 6 runs (120 atoms): 149 to 359 s each on 16 vCPUs (AMD EPYC, Intel Xeon).", "levels of the glass in our DFT code, once with HSE06 and twice with dielectric-dependent PBE0, 6 runs (120 atoms): 638 to 906 s each on 16 vCPUs (AMD EPYC, Intel Xeon).", "melt and quench of the insulator on the channel with PET-MAD, 10 runs (288 atoms): 1,156 to 4,419 s each on 16 vCPUs (AMD EPYC).", "r²SCAN relaxation of the stack in our DFT code, 10 runs (384 atoms): 206 to 822 s each on 16 vCPUs (Intel Xeon)."]}